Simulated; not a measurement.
{"formula": "Li2PdH2", "space_group": "I4/mmm", "property": "shifts of the vibrations at Γ with pressure", "method": {"name": "harmonic modes at Γ, from force constants by perturbation theory in r²SCAN, in cells with 2% less and more volume, with the shape and atoms relaxed", "program": "The DFT code, with our own scripts for the modes and their slopes", "known_error": "In our only test on a metal, Sb, the slope was nearly twice the measured one, while in 14 insulators without moments, half of 62 measured slopes, all under 10 cm⁻¹ per GPa, were met within 0.4."}, "notes": ["A Grüneisen parameter is −d ln ν/d ln V, and a slope is that times the frequency over the bulk modulus, both at zero pressure and 0 K.", "In our tests on 20 non-magnetic metals in r²SCAN, 1.5 times the k-points along each axis changed the highest line's Grüneisen parameter by 3% or less in 18, and by 10 and 14% in the other two.", "In our tests, two codes' Grüneisen parameters differed by up to 0.15 for lines above 170 cm⁻¹, and mostly by up to 0.4 for those from 90 to 150, and none under 90 was compared.", "The k-points can move a metal's low modes far: in our tests a denser mesh raised one by half in one metal, and made a large imaginary one real in another."], "caution": "Some of these results are doubtful; see the notes after them.", "structure": {"cell": {"a": 3.089, "c": 10.265}, "sites": [["Li", "4e", 0, 0, 0.3543], ["Pd", "2a", 0, 0, 0], ["H", "4e", 0, 0, 0.1627]], "relaxed_in": "r²SCAN", "starting_structure": "a calculated one from the Materials Project"}, "values": {"highest_mode_slope_cm-1_per_GPa": 16.9, "highest_mode_gruneisen_parameter": 0.44, "least_gruneisen_parameter_of_modes_from_50_cm-1": 0.23, "modes": [{"frequency_cm-1": 265, "symmetry": "Eu", "allowed_in": "infrared", "gruneisen_parameter": 1.3, "slope_cm-1_per_GPa": 7.3, "kinetic_energy_and_motion": "Li 88%"}, {"frequency_cm-1": 288, "symmetry": "Eg", "allowed_in": "Raman", "gruneisen_parameter": 1.39, "slope_cm-1_per_GPa": 8.5, "kinetic_energy_and_motion": "Li 100%"}, {"frequency_cm-1": 295, "symmetry": "A2u", "allowed_in": "infrared", "gruneisen_parameter": 1.85, "slope_cm-1_per_GPa": 11.6, "kinetic_energy_and_motion": "Li 88%"}, {"frequency_cm-1": 405, "symmetry": "A1g", "allowed_in": "Raman", "gruneisen_parameter": 1.28, "slope_cm-1_per_GPa": 11.0, "kinetic_energy_and_motion": "Li 100%"}, {"frequency_cm-1": 475, "symmetry": "Eg", "allowed_in": "Raman", "gruneisen_parameter": 1.22, "slope_cm-1_per_GPa": 12.3, "kinetic_energy_and_motion": "H 100%; turns PdH₂ groups"}, {"frequency_cm-1": 614, "symmetry": "Eu", "allowed_in": "infrared", "gruneisen_parameter": 0.23, "slope_cm-1_per_GPa": 3.0, "kinetic_energy_and_motion": "H 98%; bends PdH₂ groups"}, {"frequency_cm-1": 1517, "symmetry": "A2u", "allowed_in": "infrared", "gruneisen_parameter": 0.63, "slope_cm-1_per_GPa": 20.3, "kinetic_energy_and_motion": "H 98%; stretches Pd–H antisymmetrically"}, {"frequency_cm-1": 1823, "symmetry": "A1g", "allowed_in": "Raman", "gruneisen_parameter": 0.44, "slope_cm-1_per_GPa": 16.9, "kinetic_energy_and_motion": "H 100%; stretches Pd–H symmetrically"}], "bulk_modulus_GPa": 47, "percent_change_of_axes_for_1_percent_of_volume": {"a": 0.37, "c": 0.27}}, "ground_state": {"method": "r²SCAN", "program": "dft", "energy_above_hull_meV_per_atom": 0, "magnetic_order": "none"}, "notes_on_the_results": {"notes": ["If it's really a metal, free electrons largely hide the infrared lines.", "A separate calculation of its harmonic spectrum, by frozen waves, found no imaginary mode at its own wavevectors."]}, "run_times": {"this_property": ["r²SCAN relaxation in a fixed cell, 7 runs (5 atoms, 1,728 k-points): from 5 s (1 step) to 22 s (3 steps) on 4 vCPUs (Intel Xeon), summing to 81 s.", "r²SCAN DFPT Γ-point phonons with their ground state, 3 runs (5 atoms, 1,728 k-points): 3.5 to 6.5 min each on 16 vCPUs (Intel Xeon), summing to 14 min.", "Together these used 3.8 vCPU-hours."]}}